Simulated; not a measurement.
{"property": "adsorption energy", "adsorbate": "SiH2(NEt2)2", "adsorbate_name": "bis(diethylamino)silane", "adsorbate_formula": "C8H22N2Si", "surface": "bare monoclinic HfO₂(-111)", "series": ["Adsorption of the disubstituted silanes, SiH2X2, on bare monoclinic HfO₂(-111), changing the group X", "Adsorption of SiH2(NEt2)2 on bare oxides, changing the oxide", "Adsorption of SiH2(NEt2)2 on monoclinic HfO₂(-111), changing how the surface is ended"], "definition": "The energy of the slab with one adsorbate, less those of the relaxed clean slab and the free adsorbate, so that a negative one means binding. It has no zero-point, thermal or spin–orbit term.", "method": "Plane-wave PAW DFT, with a dipole correction and Gaussian smearing of 0.01 eV, extrapolated to none. r²SCAN+rVV10 relaxed the slabs at a cutoff of 570 eV with the Γ point. rev-vdW-DF2, RPBE-D3, HSE06-D3 and ωB97M-V are self-consistent single points on those structures, at 510 eV (570 for ωB97M-V). D3 is the dftd3 library's, with zero damping for RPBE and Becke–Johnson damping for HSE06. The free adsorbate is in a box, at Γ, relaxed from a conformer that the learned potential OrbMol chose. The DFT code's cutoffs are the middle of a smooth edge, and its single points have its search for lower electronic states. The slab's runs have no spin, and that with the adsorbate was tested for a magnetic state.", "slab": "The slab was cut from the bulk crystal, with 3 trilayers, of which the lowest is held. Its back is bare and relaxed. Its pattern was then repeated in a wider cell. Its cell has 96 O and 48 Hf, and one adsorbate on one side, which is 0.57 per nm².", "search": "The learned potential PET-MAD with D3 and another learned potential proposed poses from 240 starts and 48 further moves. DFT took a few steps in 10 trials, and went on to relax 4. The search was for the whole molecule, and didn't look for its reactions, whose products may lie much lower. Starts were put in contact, so a barrier may lie between the gas and a structure here.", "known_errors": "Against 25 measured energies of small molecules on bare MgO, TiO₂ and ZnO, r²SCAN+rVV10 passed our check. It missed them by 0.12 eV on average (20% of their mean), always binding too strongly, and changes between like cases by 0.08 eV (23%). The other methods' errors in the energies were 9% in rev-vdW-DF2, 17% in RPBE-D3, 24% in HSE06-D3 and 19% in ωB97M-V. None of those adsorbates had Si, so this case counts as unchecked. In 76 adsorptions of molecules on silicon and, less often, its oxide and nitride, mostly weak ones, the mean differences from our values corrected to CCSD(T) were 8% (0.05 eV) for r²SCAN+rVV10, 10% for rev-vdW-DF2, 12% for ωB97M-V, 15% for RPBE-D3 and 17% for HSE06-D3. In 70 random cases, two searches that were at least as thorough as this one differed by over 0.05 eV in five (by up to 1.2 eV, or about 50%), and in a sixth only one of them found a minimum with the molecule whole. So a lower structure is missed in a few per cent or more. In 25 cases, 1.3 to 2 times the area moved the energy by 0.02 eV on average (1%), and 0.19 at most. In 27 cases on nine crystalline faces, a slab half as thick again moved it by 0.01 eV on average (1%) and 0.08 at most, but on rutile TiO₂(110) the thickness moved it by up to 0.3 eV (12%).", "adsorption_energy_eV": {"r²SCAN+rVV10": -2.12, "rev-vdW-DF2": -1.59, "RPBE-D3": -1.57, "HSE06-D3": -2.38, "ωB97M-V": -2.19}, "agreement": "The 5 functionals agree on the sign. They span 0.81 eV, or 38% of r²SCAN+rVV10's value.", "log10_of_the_desorption_rate_per_s": {"about": "Only an estimate, which takes the binding energy for the barrier. Its prefactor of 1e16 per second is assumed, and could be off by two or three powers of ten. Each 0.1 eV of error in the energy is about another, and r²SCAN+rVV10 mostly binds too strongly, so the true rate is probably higher, and may lie outside the range. A reaction may come first.", "150 °C": {"r²SCAN+rVV10": -9, "range_over_the_functionals": [-12, -3]}, "300 °C": {"r²SCAN+rVV10": -3, "range_over_the_functionals": [-5, 2]}}, "in_r²SCAN+rVV10": {"geometry": {"about": "A bond here is a distance within 0.4 Å of the sum of two covalent radii, or 0.3 Å with H.", "binding": "Its Si is bonded to 1 O of the surface; 1 of its N is bonded to 1 Hf of the surface; 2 of its H are each bonded to 1 Hf of the surface.", "bonds_to_the_surface": {"adsorbate Si (which had bonds to 2 H and 2 N) to surface O (which had bonds to 3 Hf)": {"ang": [1.72], "bond_index_ICOBI": [0.55]}, "adsorbate N (which had bonds to 2 C and 1 Si) to surface Hf (which had bonds to 6 O)": {"ang": [2.46], "bond_index_ICOBI": [0.37]}, "adsorbate H (which had bonds to 1 Si) to surface Hf (which had bonds to 6 O)": {"ang": [2.08, 2.22], "bond_index_ICOBI": [0.24, 0.16]}}, "height_of_its_lowest_Si_over_the_outermost_O_ang": 1.04, "its_most_changed_bonds_free_and_adsorbed_ang": {"Si–N": [[1.713, 1.837], [1.711, 1.723]], "Si–H": [[1.489, 1.596], [1.491, 1.579]], "C–N": [[1.457, 1.503], [1.455, 1.493], [1.455, 1.463], [1.458, 1.465]]}, "angles_free_and_adsorbed_deg": {"at its bonded N": [[116.0, 119.4, 124.5], [109.8, 110.8, 114.6]]}, "largest_move_in_the_slab_but_for_H_ang": {"O": 0.31}, "shortest_distance_to_its_periodic_images_ang": 5.6}, "parts_of_the_energy_eV": {"straining_the_slab": 0.82, "straining_the_adsorbate": 1.79, "between_its_periodic_images_without_the_slab": 0.0, "joining_the_two_in_those_shapes": -4.73}, "rVV10's_term_within_the_whole_eV": -0.9, "bader_charges_e": {"net_on_the_adsorbate's_atoms": 0.2, "at_its_closest_bonds_before_and_after": {"adsorbate Si (which had bonds to 2 H and 2 N)": [3.02, 3.1], "surface O (which had bonds to 3 Hf)": [-1.39, -1.54], "adsorbate N (which had bonds to 2 C and 1 Si)": [-1.55, -1.47], "adsorbate H (which had bonds to 1 Si)": [-0.71, -0.7]}}, "dipole_of_the_free_adsorbate_debye": 1.08, "shift_of_the_vacuum_level_on_adsorption_eV": -0.52, "other_relaxed_structures": [{"binding": "2 of its N are each bonded to 1 Hf of the surface; its Si is bonded to 1 O of the surface.", "closest_bonds": ["adsorbate N (which had bonds to 2 C and 1 Si) to surface Hf (which had bonds to 6 O), 2.36 Å", "adsorbate N (which had bonds to 2 C and 1 Si) to surface Hf (which had bonds to 6 O), 2.36 Å"], "energy_from_the_same_zero_eV": -2.04}, {"binding": "Its Si is bonded to 1 O of the surface; 1 of its H is bonded to 1 Hf of the surface; 1 of its C is bonded to 1 Hf of the surface. It has rearranged. Within the adsorbate 1 Si–H bond opened and 1 N–H bond formed.", "energy_from_the_same_zero_eV": 0.87}], "structure": {"about": "In Å, from the slab's nearest atom, with z along the outward normal.", "cell_ang": [[14.53, 0.0, 0.0], [-5.945, 12.018, 0.0], [0.0, 0.0, 33.0]], "adsorbate": ["Si -0.10 0.06 1.72", "H 0.96 1.25 1.65", "H -1.06 -1.19 1.61", "C 1.92 -0.06 5.15", "C 1.94 -0.12 3.63", "N 0.72 -0.66 3.05", "C 0.42 -2.02 3.51", "C 1.49 -3.05 3.14", "H 1.03 0.45 5.52", "H 1.96 -1.05 5.61", "H 2.80 0.49 5.51", "H 2.09 0.89 3.24", "H 2.81 -0.69 3.29", "H 0.27 -2.02 4.59", "H -0.53 -2.33 3.07", "H 2.43 -2.88 3.67", "H 1.70 -2.99 2.07", "H 1.14 -4.05 3.38", "C -0.59 2.65 3.80", "C -1.04 2.63 2.35", "N -1.45 1.30 1.82", "C -2.59 0.74 2.62", "C -3.72 1.71 2.94", "H 0.29 2.02 3.95", "H -1.36 2.30 4.49", "H -0.32 3.67 4.08", "H -1.87 3.33 2.21", "H -0.22 3.01 1.74", "H -3.01 -0.10 2.06", "H -2.19 0.34 3.56", "H -3.44 2.47 3.67", "H -4.08 2.22 2.04", "H -4.55 1.14 3.35"], "nearest_atoms_of_the_slab": ["O 0.00 0.00 0.00", "Hf 1.89 1.24 -0.20", "O -4.65 -0.37 0.67", "Hf -0.78 -2.03 -0.43", "Hf -1.66 1.48 -0.62", "O -3.60 1.97 -0.37", "O 1.79 3.43 0.21", "O -5.54 3.38 0.25", "O 1.28 -2.48 -0.44", "O 2.74 -0.35 0.66", "O -2.63 -2.73 0.22", "O -1.73 3.59 -0.52", "O -0.35 5.63 0.68", "Hf 0.19 4.39 -0.76", "Hf -5.52 1.15 -0.24", "O -2.25 -0.49 -1.16", "Hf -3.75 4.10 -0.51", "O 0.20 2.18 -1.38", "Hf 1.36 -4.57 -0.76", "Hf -4.13 -1.63 -0.76", "O -0.58 -4.10 -0.23", "O 3.79 2.00 -0.19", "Hf 3.15 -1.61 -0.77", "O 4.70 -2.65 0.23", "O 2.75 -5.86 0.13", "O 2.24 0.06 -1.82"]}}, "orbital_levels_from_the_vacuum_eV": {"about": "A thin slab's edges differ from a thick crystal's, and may be those of either face. An empty level within 1.2 eV of the vacuum is left out.", "r²SCAN+rVV10": {"clean_slab_over_the_whole_zone": {"highest_filled": -6.84, "lowest_empty": -2.35}, "free_adsorbate": {"highest_filled": -4.99}, "with_the_adsorbate_on_the_mesh": {"highest_filled": -5.38, "lowest_empty": -1.86, "shares_of_those_on_the_adsorbate": [0.96, 0.01]}}, "HSE06": {"clean_slab_over_the_whole_zone": {"highest_filled": -7.52, "lowest_empty": -1.91}, "free_adsorbate": {"highest_filled": -5.65}, "with_the_adsorbate_on_the_mesh": {"highest_filled": -6.0, "lowest_empty": -1.44, "shares_of_those_on_the_adsorbate": [0.96, 0.01]}}}, "runs_below": "They are those on the slab with its adsorbate, and any that ran out of memory. The references' had like inputs, and are left out with their warnings. The first steps were stopped after six on purpose, which the DFT code can call a failure.", "run_times": ["relaxations with a learned potential, and not DFT (177 atoms): 51 s on one shared H100.", "search for poses with the learned potential PET-MAD-S 1.6.0 and D3 (177 atoms): 3,492 s on 16 vCPUs (AMD EPYC).", "r²SCAN+rVV10 first steps from several poses in the DFT code, 3 runs (177 atoms): 678 to 1,468 s each on 8 vCPUs (AMD EPYC).", "r²SCAN+rVV10 relaxation, 4 runs (177 atoms): 713 to 2,357 s each on 8 vCPUs (AMD EPYC).", "r²SCAN+rVV10 single point, 3 runs (177 atoms): 446 to 954 s each on 16 vCPUs (AMD EPYC).", "run in the DFT code that needed more memory: 299 s on 8 vCPUs (AMD EPYC).", "rev-vdW-DF2 and RPBE single points (177 atoms): 188 s on 8 vCPUs (AMD EPYC).", "HSE06 single point (177 atoms): 33 s on one H200.", "ωB97M-V single point (177 atoms): 55 s on one H200."]}